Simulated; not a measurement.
{"material": "amorphous Ga₂₉In₂₉Sn₂₈Hf₁₄ oxide", "family": "amorphous oxide semiconductors", "design": {"base": "Ga", "second": "In", "second_percent": 29, "third": "Hf", "third_percent": 14, "fourth": "Sn", "fourth_percent": 28}, "nominal_atomic_percent": {"Ga": 10.7, "Hf": 5.17, "In": 10.7, "O": 63.1, "Sn": 10.33}, "method": "The learned potential PET-MAD-S 1.6 cooled 6 melts of about 101 atoms (starting temperature 3600 to 3900 K) at 81 to 240 K/ps, with its pressure corrected to DFT's, to 45% of their starting temperature, and then to 300 K in a few ps. r²SCAN+rVV10 then relaxed each glass's atoms and volume at 0 K. Springs kept the hot anions from pairing. So fast a quench leaves more disorder than a real glass has, and the composition may really crystallise or unmix. VASP then calculated the cells in r²SCAN+rVV10 at one k-point, without spin. A cell counts as relaxed if no force is over 0.15 eV/Å. A learned potential proposes how the ions follow a strain or a field, and directions in which it slides are pinned. That can leave one cell's modulus a fifth too high. The moduli are Voigt's averages, an upper bound. Neighbours are counted within 1.32 times the cation's usual distance to its three nearest anions, and their means are over the cations. The mean bond length averages each kind of bond's median. The formation energy is from the elements' crystals and molecules, whose runs had their own cutoff and k-meshes, with no correction. The electrons' responses are plain r²SCAN's. ε∞ is from our DFT code, by perturbation theory on a 3×3×3 mesh, with the cells as VASP had relaxed them. The ions' part of κ is VASP's, with Born charges from a finite field at one k-point. The spectrum is VASP's, of independent electrons on a 3×3×3 mesh, with the empty bands raised by HSE06's shift. Tauc's line is fitted where α is 30,000 to 200,000 per cm, and no gap is given where it ends well below the cells' lowest transitions. The index is at 633 nm, from our DFT code's ε∞, with that spectrum's dispersion.", "check_against_measurements": {"summary": "Against measurements on dense films and bulk glasses of oxides and oxynitrides, this method's mean error, and its root-mean-square error in a change, were: density 1% low and 5% (45 cases); Young's modulus 18% low and 21% (29 cases); index 1% high and 3% (34 cases); dielectric constant κ 3% low and 37% (76 cases); Tauc gap 13% low and 23% (31 cases, and 1 with no value). Over amorphous materials of all sorts, they were 1% high and 2% for 50 bond lengths, and 1% high and 13% for 53 coordination numbers. No formation energy or thermal conductivity was compared. Those cases had ε∞ from VASP's finite field at one k-point, so the index and κ with our DFT code's ε∞ haven't been compared with measurements.", "properties": {"density": {"bar": "met", "least_change_taken_as_resolved": "12%"}, "Young's modulus": {"bar": "missed, with an error in a change of 21% (23% among films), against a bar of 11% and 64% for predicting no change", "least_change_taken_as_resolved": "26%"}, "refractive index": {"bar": "missed, with an error in a change of 4.1% among films, against a bar of 3.5% and 19% for predicting no change", "least_change_taken_as_resolved": "7%"}, "dielectric constant κ": {"bar": "missed, with an error in a change of 37% (45% among films), against a bar of 15% and 90% for predicting no change", "least_change_taken_as_resolved": "57%"}, "mean bond length": {"bar": "missed, with an error in a change of 2.7% among films, against a bar of 2% and 22% for predicting no change", "least_change_taken_as_resolved": "4%"}, "mean coordination number": {"bar": "missed, with an error in a change of 13% (15% among films), against a bar of 10% and 69% for predicting no change", "least_change_taken_as_resolved": "17%"}}}, "density_g_per_cm3": {"mean": 6.767, "standard_error": 0.058, "cells": 5}, "youngs_modulus_gpa": {"mean": 119.027, "standard_error": 5.721, "cells": 5}, "refractive_index": {"mean": 2.065, "standard_error": 0.01, "cells": 3}, "static_dielectric_constant": {"mean": 14.287, "standard_error": 0.502, "cells": 3}, "mean_coordination": {"mean": 5.524, "standard_error": 0.045, "cells": 5}, "mean_bond_length_angstrom": {"mean": 2.058, "standard_error": 0.004, "cells": 5}, "formation_energy_ev_per_atom": {"mean": -2.114, "standard_error": 0.008, "cells": 5}, "reuss_lower_bound_on_youngs_modulus_gpa": 106.018, "neighbours": {"Ga": {"O": {"number": 4.709, "median_distance_angstrom": 1.904}}, "Hf": {"O": {"number": 6.36, "median_distance_angstrom": 2.114}}, "In": {"O": {"number": 5.745, "median_distance_angstrom": 2.158}}, "O": {"Ga": {"number": 0.812, "median_distance_angstrom": 1.904}, "Hf": {"number": 0.498, "median_distance_angstrom": 2.114}, "In": {"number": 0.991, "median_distance_angstrom": 2.158}, "Sn": {"number": 0.937, "median_distance_angstrom": 2.055}}, "Sn": {"O": {"number": 5.75, "median_distance_angstrom": 2.055}}}, "notes_on_the_results": {"remarks": ["1 of the 6 melts showed Bragg peaks at first, and ended amorphous only when cooled again, faster.", "Cell 3 gave no relaxation. The relaxation stalled.", "HSE06's highest filled and lowest empty levels at Γ, which may be a defect's, lie 3.03, 2.86, 2.99 eV apart in the cells. It puts the six levels on each side of the gap 1.13 eV further apart, on average, than r²SCAN does.", "No Tauc gap is given, since the fitted line ends below the cells' lowest transitions.", "The cells' own indices are 2.051, 2.085, 2.059, and those cells' mean density is 6.686 g/cm³."]}, "run_times": ["r²SCAN response to a field in our DFT code, 3 runs (100 to 103 atoms): 33 to 35 s each on one H100."]}